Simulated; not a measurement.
{"formula": "AlSe", "space_group": "P-6m2", "property": "one free layer's structure and bands, and the energy to peel it off the crystal", "method": {"name": "r²SCAN+rVV10, with HSE06 for the gap that is marked so", "program": "dft", "known_error": "In our tests its exfoliation energies lay within the wide scatter of measurements for three crystals and 35% under the one measurement for a fourth, the gaps of 11 monolayers were on average a fifth narrower than tunnelling spectra give on a substrate (which itself narrows them), and the ionisation energies of three dichalcogenides were within 0.15 eV of the usual values on a substrate, so that with the narrow gaps their affinities came out 0.4 to 0.6 eV too large, while wide-gap BN's ionisation energy was 1.5 eV too small. Those tests were all without HSE06."}, "notes": ["The layer's values leave out spin–orbit coupling.", "The shortest contact between the crystal's layers is Se–Se.", "The layer was relaxed with about 14 Å of vacuum between its images, keeping its symmetry, and wasn't tested for distortions or unstable vibrations. Its cell is converged to about 0.3% by its stress, with any steps made between relaxations in fixed cells.", "The space group and the ground state are the bulk crystal's, as are the sizes of the errors in the later notes, though their warnings about the method hold for the layer too.", "The remaining notes are on the crystal's structure and ground state.", "The gap in r²SCAN+rVV10 is typically 20 to 30% too narrow, by our tests."], "caution": "Some of these results are doubtful; see the notes after them.", "values": {"exfoliation_energy_meV_per_Å2": 14.3, "exfoliation_energy_meV_per_atom": 44, "layer_band_gap_eV": 2.29, "layer_gap_is_direct": false, "layer_least_direct_gap_eV": 2.99, "layer_valence_top_at": "a point 0.3 of the way from Γ to K", "layer_conduction_bottom_at": "M", "layer_band_gap_hse06_eV": 2.68, "layer_ionisation_energy_eV": 6.07, "layer_electron_affinity_eV": 3.78, "layer_magnetic_order": "none", "layer_thickness_between_outermost_nuclei_Å": 4.87, "layer_strain_when_freed_percent": 0.0, "layer_spacing_in_the_crystal_Å": 8.22, "shortest_contact_between_layers_Å": 3.99}, "structure": {"free_layer": {"layer_group_in_its_standard_setting": "p-6m2", "cell": {"a": 3.747, "b": 3.747, "gamma": 120.0}, "columns": ["element", "x", "y", "height_Å"], "atoms": [["Al", 0.6667, 0.3333, -1.289], ["Al", 0.6667, 0.3333, 1.289], ["Se", 0.0, 0.0, -2.434], ["Se", 0.0, 0.0, 2.434]], "relaxed_in": "r²SCAN+rVV10"}, "bulk_crystal": {"cell": {"a": 3.747, "c": 16.442}, "sites": [["Al", "2g", 0, 0, 0.0784], ["Al", "2h", "1/3", "2/3", 0.4216], ["Se", "2g", 0, 0, 0.352], ["Se", "2i", "2/3", "1/3", 0.148]], "relaxed_in": "r²SCAN+rVV10", "starting_structure": "a calculated one from the Alexandria database"}}, "ground_state": {"method": "r²SCAN+rVV10", "program": "dft", "energy_above_hull_meV_per_atom": 11, "magnetic_order": "none"}, "notes_on_the_results": {"notes": ["Where the edges lie is less sure than the gap, since other valleys may come close.", "In HSE06, by the DFT code, at the same positions and without spin–orbit coupling, the layer's gap is 2.68 eV, indirect by 0.73 eV. The crystal's gap in HSE06 is 1.89 eV."]}, "run_times": {"this_property": ["r²SCAN+rVV10 single point, 4 runs: from 6 s to 11 s (both of those: 8 atoms, 72 k-points) on 4 vCPUs (AMD EPYC), summing to 29 s.", "r²SCAN+rVV10 relaxation in a fixed cell, 4 runs (4 atoms, 36 k-points, cell with vacuum): from 8 s (2 steps) to 10 s (5 steps) on 4 vCPUs (AMD EPYC), summing to 35 s.", "r²SCAN+rVV10 single point with band energies, 3 runs (4 atoms, 36 k-points, cell with vacuum): from 11 s (bands at 40 k-points) to 14 s (bands at 57 k-points) on 4 vCPUs (AMD EPYC), summing to 36 s.", "HSE06 single point with band energies, 3 runs (72 k-points): from 13 s (4 atoms, bands at 1 k-point, cell with vacuum) to 34 s (4 atoms, bands at 2 k-points, cell with vacuum) on 16 vCPUs (AMD EPYC), summing to 73 s.", "Together these used 26 vCPU-minutes."]}}